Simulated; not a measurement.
{"formula": "Li4FeNbTe2O12", "space_group": "P1", "property": "orbital make-up of the electronic states", "method": {"name": "r²SCAN+U (U = 2.5 eV on Fe), with Löwdin's projections of the states", "program": "our DFT code", "known_error": "In our tests on eleven compounds of Cr to Ni, VASP's U, which acts on other orbitals than our DFT code's, gave the d states 1 to 9 points more of the valence edge, in one made the lowest empty state another band's, and moved the d states' centre up by up to 0.4 eV and the anion's p down by up to 0.6 in the five where those were compared, while another choice of orbitals often changes a share by 10 to 60% of itself."}, "notes": ["Our DFT code projects the states on free atoms' orbitals, made orthogonal by Löwdin's method, and our own script averages over energy, so counts and shares are approximate.", "A shell's centre is the mean energy of the middle 80% of its filled states, over all its element's atoms, and its marks are the means around their 10% and 90% points. Its count includes its share of the bonds, so a formally empty shell has one too.", "What a shell has below the lowest energy that is counted, as in the 2s bands of N, O and F, is left out, so its count can be short.", "Energies are from the valence-band top, and states are counted down to −12 eV, or −17 for Te 5s. A shell may have gaps between its marks, so its centre is a mean and needn't be a level. Weight in a distant band can pull a mark far out, and the centre too.", "The U lowers the filled states of the shell that it acts on and raises the empty ones, so these figures depend on its size.", "The shares of the highest filled and the lowest empty state are means over any states that are degenerate with them. Those within 0.3 eV can differ, since a flatter band nearby can outweigh that state.", "The rest of the states lies in shells that aren't named, such as most elements' outer s, or in no orbital, as between the atoms. Most metals' empty p shells aren't projected on, so their neighbours' counts and shares take in part of that weight.", "These states are calculated without spin–orbit coupling, which would split Te 5p.", "The remaining notes are on the crystal's structure and ground state.", "In our tests on oxides, the gap in r²SCAN with a U missed measured ones by 0.5 eV on average, and was about as often too wide as too narrow.", "r²SCAN+U can choose the wrong magnetic order, or give one to a crystal that really has none."], "caution": "The crystal's structure or ground state is in some doubt; see the notes after the results.", "structure": {"cell": {"a": 5.09, "b": 5.394, "c": 7.419, "alpha": 85.56, "beta": 89.89, "gamma": 89.93}, "sites": [["Li", "1a", 0, 0, 0], ["Li", "1a", 0.0044, 0.0303, 0.5373], ["Li", "1a", 0.5013, 0.3637, 0.9437], ["Li", "1a", 0.5076, 0.4785, 0.5261], ["Fe", "1a", 0.0031, 0.4442, 0.7315], ["Nb", "1a", 0.5035, 0.9204, 0.2369], ["Te", "1a", 0.0039, 0.4284, 0.2288], ["Te", "1a", 0.4997, 0.9219, 0.7334], ["O", "1a", 0.1286, 0.4082, 0.9893], ["O", "1a", 0.1884, 0.1119, 0.2891], ["O", "1a", 0.2001, 0.7447, 0.6587], ["O", "1a", 0.3151, 0.2241, 0.6688], ["O", "1a", 0.3181, 0.603, 0.2936], ["O", "1a", 0.3774, 0.9294, 0.98], ["O", "1a", 0.6313, 0.9142, 0.4824], ["O", "1a", 0.6694, 0.6089, 0.7825], ["O", "1a", 0.704, 0.2296, 0.16], ["O", "1a", 0.8045, 0.1045, 0.7866], ["O", "1a", 0.8238, 0.7342, 0.1628], ["O", "1a", 0.8786, 0.4073, 0.4686]], "relaxed_in": "r²SCAN+U (U = 2.5 eV on Fe)", "starting_structure": "a calculated one from the Alexandria database"}, "values": {"filled_shells": {"Fe 3d": {"electrons_per_atom": 5.6, "centre_eV": -5.43, "lower_mark_eV": -6.8, "upper_mark_eV": -1.6}, "Nb 4d": {"electrons_per_atom": 2.5, "centre_eV": -4.12, "lower_mark_eV": -6.8, "upper_mark_eV": -1.7}, "Te 5s": {"electrons_per_atom": 0.7, "centre_eV": -9.59, "lower_mark_eV": -9.9, "upper_mark_eV": -7.6}, "Te 5p": {"electrons_per_atom": 1.2, "centre_eV": -5.6, "lower_mark_eV": -6.6, "upper_mark_eV": -3.2}, "O 2p": {"electrons_per_atom": 5.1, "centre_eV": -2.41, "lower_mark_eV": -5.8, "upper_mark_eV": -0.6}}, "shares_within_0.3_eV_of_the_valence_band_top_percent": {"O 2p": 88, "Fe 3d": 9, "the rest": 3}, "shares_within_0.3_eV_of_the_conduction_band_bottom_percent": {"Fe 3d": 34, "Nb 4d": 22, "O 2p": 22, "Te 5s": 14, "the rest": 8}, "shares_of_the_highest_filled_state_percent": {"O 2p": 88, "Fe 3d": 9, "the rest": 2}, "shares_of_the_lowest_empty_state_percent": {"Fe 3d": 28, "Nb 4d": 24, "O 2p": 23, "Te 5s": 16, "the rest": 9}}, "ground_state": {"method": "r²SCAN+U", "program": "our DFT code", "energy_above_hull_meV_per_atom": 13, "magnetic_order": "antiferromagnetic"}, "notes_on_the_results": {"notes": ["The remaining notes are on the crystal's structure and ground state.", "The crystal's relaxation moved far from the starting structure."]}, "run_times": {"this_property": ["Our DFT code, r²SCAN+U single point with density of states (40 atoms, 4×4×4 k-mesh, 8×8×8 k-mesh for the density of states, spin-polarised): 25 min on 16 vCPUs (Intel Xeon)."]}}